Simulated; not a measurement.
{"formula": "CaUGe2O7", "space_group": "C2", "property": "effective masses", "method": {"name": "r²SCAN+U without spin–orbit coupling or phonons, as the bare bands' conductivity masses, averaged over each edge's carriers at 300 K", "program": "The DFT code and BoltzTraP2 26.3.1"}, "notes": ["A carrier's mass is the harmonic mean over directions.", "The distance to the next band is the least at one k-point, among the states within 0.1 eV of the edge.", "A density-of-states mass is that of one band with both spins which would hold as many carriers.", "The moments are held in their order, which a real crystal may have lost at 300 K. Another order, even of nearly the same energy, can halve or double a heavy mass.", "Values are capped at 50 mₑ. A heavier mass is only rough, and the interpolation's noise can make it far too light.", "These masses can depend strongly on the U, and with the same U two codes differed by a quarter in one of our tests. Real carriers in such a crystal may hop as small polarons, which are left out.", "In reality an actinide's 5f bands are much changed by spin–orbit coupling and by correlation, which are left out, so the figures for any edge that is made of them are only a rough guide.", "Coordinates of k are in the reciprocal axes of the conventional cell.", "The remaining notes are on the crystal's structure and ground state.", "The ground state's moments on uranium are the spins alone, without the orbital moments that spin–orbit coupling brings. The real moments on uranium, and their order, may be quite different, or they may vanish.", "In our tests on UO₂, CeO₂ and CeF₃, the gap in r²SCAN+U was about 1 to 3 eV too narrow (against the measured gaps in Chen and Kaltsoyannis, J. Phys. Chem. C 126, 11426, 2022; Lukens et al., Chemical Science, 2023; and Itoh et al., Journal of Luminescence, 2009).", "With spin–orbit coupling a gap in r²SCAN+U is usually too narrow, so it needn't be nearer the real one than the gap without.", "r²SCAN+U can choose the wrong magnetic order, or give one to a crystal that really has none."], "caution": "Some of these results are doubtful; see the notes after them.", "values": {"electron_mass_mₑ": 14, "electron_masses_by_direction_mₑ": {"along b": 10, "at 24° from the normal to the ab plane": 11, "at 6° from [10−1]": 45}, "electron_density_of_states_mass_mₑ": 13, "effective_density_of_conduction_states_at_300_K_per_cm3": 1.1e+21, "conduction_bottom_at": "zone-boundary point k = (0.5, 0.5, 0)", "distance_to_the_next_conduction_band_of_its_spin_eV": 0.02, "distance_to_the_conduction_bottom_of_the_other_spin_eV": 0.31, "hole_mass_mₑ": 24, "hole_masses_by_direction_mₑ": {"at 3° from c": 11, "along b": 46, "at 3° from the normal to the bc plane": "over 50"}, "hole_density_of_states_mass_mₑ": 10, "effective_density_of_valence_states_at_300_K_per_cm3": 8e+20, "valence_top_at": "zone-boundary point k = (0, 1, 0.5)", "distance_to_the_next_valence_band_of_its_spin_eV": 0.03, "distance_to_the_valence_top_of_the_other_spin_eV": 2.55}, "structure": {"cell": {"a": 7.174, "b": 9.243, "c": 4.968, "beta": 102.07}, "sites": [["Ca", "2a", 0, 0, 0], ["U", "2a", 0, 0.6098, 0], ["Ge", "4c", 0.2209, 0.2954, 0.4137], ["O", "2b", 0, 0.2611, 0.5], ["O", "4c", 0.113, 0.7999, 0.2745], ["O", "4c", 0.2197, 0.4545, 0.2224], ["O", "4c", 0.2486, 0.6444, 0.7851]], "relaxed_in": "r²SCAN+U (U = 1 eV on uranium)", "starting_structure": "a calculated one from the Alexandria database"}, "ground_state": {"method": "r²SCAN+U", "program": "dft", "energy_above_hull_meV_per_atom": 45, "magnetic_order": "ferromagnetic", "kind_of_order_is_decided_in_this_method": false}, "notes_on_the_results": {"notes": ["Holes, whose edge lies at the zone-boundary point k = (0, 1, 0.5): 11.2 mₑ at 3° from c, 46.0 along b and 76 at 3° from the normal to the bc plane, with a harmonic mean of 24.2. Their density-of-states mass, that of one band with both spins which would hold as many carriers as all their valleys do, is 10.1 mₑ. At the edge's own wavevector, the next band of its spin lies 0.15 eV lower. Among the states within 0.1 eV of the edge, that vertical distance falls to about 0.03 eV. The other spin's edge lies about 2.55 eV lower.", "HSE06 puts the conduction bottom at Γ, so the electrons' masses may differ from these.", "The remaining notes are on the crystal's structure and ground state.", "The magnetic order is undecided, since the lowest states are too close to rank with confidence.", "The gap depends on the order: in r²SCAN+U and on the same k-points, another state, with opposed spins and no net moment, has a gap that is 0.11 eV wider."], "on_the_method": {"known_error": "We have no test on magnets or on bands as narrow as its electrons' and holes', whose masses depend strongly on the functional and the U, and whose real carriers often hop as small polarons."}}, "run_times": {"this_property": ["r²SCAN+U single point with band energies, 4 runs (11 atoms, 256 k-points, spin-polarised): from 70 s (bands at 109 k-points) to 1.8 min (bands at 320 k-points) on 16 vCPUs (Intel Xeon), summing to 5.7 min.", "BoltzTraP2, band interpolation and Boltzmann transport (11 atoms, 7 bands, 375 irreducible k-points): 4 s on 4 vCPUs (AMD EPYC).", "Together these used 91 vCPU-minutes."]}}